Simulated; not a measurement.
{"material": "amorphous Ga₂O₃", "defect": "Fe in place of Ga", "method": "These results are calculated by density functional theory, in the hybrid HSE06 unless a key names another functional. The film is modelled by 6 periodic cells, with no surface, which were chosen from 8 for a low energy and a wide gap. First the learned potential PET-MAD-S 1.6 quenched them from the melt at about 50 K/ps, with springs to keep hot anions from pairing. r²SCAN then aged each by keeping whichever of over 100 local disturbances lowered it, and r²SCAN+rVV10 relaxed it to zero stress. Plain r²SCAN then relaxed its atoms once more. Each site is a random Ga atom of a cell. The film only relaxes about the defect, and isn't melted or annealed with it, so an impurity that was there during growth may be bonded otherwise. Our plane-wave PAW DFT code relaxed each charge at fixed volume and spin, first in r²SCAN (500 eV) from distorted starts and from the neighbouring charges' structures, and then in HSE06 (450 eV) from the best of those, at the k-point (¼, ¼, ¼), with Γ too for the band edges. Spin–orbit coupling and zero-point motion are left out. Charged cells have Kumagai and Oba's correction, and vertical levels that of Gake et al., both in our own code, with the film's dielectric constants from perturbation theory in r²SCAN, at Γ in one to three of its cells.", "known_error": "In our tests, mostly on vacancies, H and main-group guests in oxides and nitrides, a site's thermodynamic level in HSE06 moved by 0.05 eV in VASP at the same structures (root mean square), by 0.2 in a cell four times as large, and by 0.2 with 60% more starts, which moved a mean of six sites by 0.1. Most hardly moved, and a few by 1 eV or more. Those starts moved HSE06's vertical levels by 0.4 eV, and formation energies in both HSE06 and r²SCAN by 0.2, apart from two sites in Si₃N₄. Where we compared them, HSE06's gaps of such cells lay from about 1.5 eV under measured ones (SiO₂ and AlN) to about 1 over (Nb₂O₅), so whether a level near an edge is in a real film's gap isn't settled.", "check_against_measurements": "In HSE06, eleven vertical levels in amorphous oxides were 0.9 eV from measured absorption, photoemission and detrapping energies (root mean square), which misses our bar of 0.6, though an absorption also has the attraction that these leave out. The error in a change was 1.2 eV, against 2.1 for predicting none. HSE06's thermodynamic levels in two silicate glasses failed against redox potentials in melts: under 80% of pairs were in order, and changes were worse than predicting none. A melt compensates each charge and these cells don't, and the errors follow the defect's charge, by about 1 eV for each unit.", "definitions": "A level is the Fermi level at which two relaxed charges are equal in energy, whatever barrier lies between them. A vertical level keeps the atoms of its first charge, and has no attraction between electron and hole. Each method's edges are its own highest filled and lowest empty levels of the same cell with nothing added. They can be tail states, and they and the film's own traps can lie on the miscoordinated atoms that a fast quench leaves. U is the level at which a charge gains an electron less that at which it loses one. It is given only at sites where every carrier is on or beside the defect, and the spin on the Fe changes in both steps with no bond between anions made or broken, so its mean needn't be the difference of the mean levels. A carrier counts as spread if under about half of it lies in a sphere of 15 atoms' volume. So small a cell can't hold a shallow, hydrogen-like state. A state with no unpaired electron is spin-restricted. Each method has its own state of each charge, which is the lowest that it found, except that one with a spread carrier has to be 0.7 eV lower to count, and one with a carrier trapped elsewhere 0.5 eV. Charges that weren't tried can be lower, as the film itself can trap further carriers. A bond is any contact within 0.45 Å of the covalent radii's sum that no third atom bridges at over 80°. Formation energies have the Fermi level at the method's own valence edge, and exchange atoms with bcc Fe and α-Ga. They leave out what the glass itself gained, where undoing the defect shows a gain. If the Fe held all the change, its formal valence would be the charge plus 3.", "charges_tried": ["+1", "0", "−1", "−2"], "sites": 6, "levels": [{"charges": "+1/0", "above_valence_edge_in_hse06_ev": {"mean": 0.97, "standard_deviation": 0.45, "sites": 6}, "below_conduction_edge_in_hse06_ev": {"mean": 2.78, "standard_deviation": 0.4, "sites": 6}, "above_valence_edge_by_site_in_hse06_ev": [1.84, 0.73, 1.06, 0.82, 0.55, 0.84], "above_valence_edge_where_all_carriers_are_on_or_beside_the_defect_in_hse06_ev": {"mean": 1.02, "standard_deviation": 0.49, "sites": 5}, "above_valence_edge_in_r2scan_ev": {"mean": 0.66, "standard_deviation": 0.54, "sites": 6}, "notes_on_hse06": ["At 1 of the 6 sites a carrier lies mainly on the film's atoms beyond the defect's first neighbours at charge +1, in a trap that the film has anyway or that the defect made."]}, {"charges": "0/−1", "above_valence_edge_in_hse06_ev": {"mean": 3.36, "standard_deviation": 0.31, "sites": 6}, "below_conduction_edge_in_hse06_ev": {"mean": 0.39, "standard_deviation": 0.26, "sites": 6}, "above_valence_edge_by_site_in_hse06_ev": [3.91, 3.24, 3.28, 3.0, 3.23, 3.5], "above_valence_edge_in_r2scan_ev": {"mean": 2.76, "standard_deviation": 0.27, "sites": 6}, "notes_on_hse06": ["At 1 of the 6 sites it lies above the conduction edge, so charge −1 is at best metastable."]}, {"charges": "−1/−2", "above_valence_edge_in_hse06_ev": {"mean": 4.98, "sites": 1}, "below_conduction_edge_in_hse06_ev": {"mean": -1.12, "sites": 1}, "above_valence_edge_by_site_in_hse06_ev": [4.98, null, null, null, null, null], "above_valence_edge_in_r2scan_ev": {"mean": 3.84, "standard_deviation": 0.23, "sites": 2}, "notes_on_hse06": ["At 5 of the 6 sites there is no value, as a carrier is spread over the cell at charge −2.", "At 1 of the 6 sites it lies above the conduction edge, so charge −2 is at best metastable."]}], "vertical_levels": [{"from_charge": "+1", "to_charge": "0", "above_valence_edge_in_hse06_ev": {"mean": 2.49, "standard_deviation": 0.5, "sites": 5}, "below_conduction_edge_in_hse06_ev": {"mean": 1.27, "standard_deviation": 0.45, "sites": 5}, "above_valence_edge_by_site_in_hse06_ev": [3.31, null, 2.48, 2.22, 1.98, 2.47], "notes_on_hse06": ["At 1 of the 6 sites there is no value, as a carrier lay away from the defect, the orbital nearest the gap wasn't the defect's, the changed state wasn't found on it, or a calculation failed. The mean leaves such sites out."]}, {"from_charge": "0", "to_charge": "+1", "above_valence_edge_in_hse06_ev": {"mean": -0.21, "standard_deviation": 0.15, "sites": 4}, "below_conduction_edge_in_hse06_ev": {"mean": 3.97, "standard_deviation": 0.08, "sites": 4}, "above_valence_edge_by_site_in_hse06_ev": [-0.01, null, -0.21, -0.27, null, -0.35], "notes_on_hse06": ["At 4 of the 6 sites it lies within the valence band.", "At 2 of the 6 sites there is no value, as a carrier lay away from the defect, the orbital nearest the gap wasn't the defect's, the changed state wasn't found on it, or a calculation failed. The mean leaves such sites out."]}, {"from_charge": "0", "to_charge": "−1", "above_valence_edge_in_hse06_ev": {"mean": 4.32, "standard_deviation": 0.17, "sites": 5}, "below_conduction_edge_in_hse06_ev": {"mean": -0.59, "standard_deviation": 0.17, "sites": 5}, "above_valence_edge_by_site_in_hse06_ev": [null, 4.25, 4.38, 4.12, 4.26, 4.59], "notes_on_hse06": ["At 1 of the 6 sites there is no value, as a carrier lay away from the defect, the orbital nearest the gap wasn't the defect's, the changed state wasn't found on it, or a calculation failed. The mean leaves such sites out.", "At 5 of the 6 sites it lies within the conduction band."]}, {"from_charge": "−1", "to_charge": "0", "above_valence_edge_in_hse06_ev": {"mean": 2.17, "standard_deviation": 0.15, "sites": 6}, "below_conduction_edge_in_hse06_ev": {"mean": 1.58, "standard_deviation": 0.13, "sites": 6}, "above_valence_edge_by_site_in_hse06_ev": [2.27, 2.18, 2.16, 1.89, 2.18, 2.31]}, {"from_charge": "−2", "to_charge": "−1", "above_valence_edge_in_hse06_ev": {"mean": 2.42, "sites": 1}, "below_conduction_edge_in_hse06_ev": {"mean": 1.45, "sites": 1}, "above_valence_edge_by_site_in_hse06_ev": [2.42, null, null, null, null, null], "notes_on_hse06": ["At 5 of the 6 sites there is no value, as a carrier lay away from the defect, the orbital nearest the gap wasn't the defect's, the changed state wasn't found on it, or a calculation failed. The mean leaves such sites out."]}], "u_by_charge_in_hse06_ev": {"0": {"mean": 2.36, "standard_deviation": 0.29, "sites": 5}, "−1": {"mean": 1.07, "sites": 1}}, "states_in_hse06": [{"charge": "+1", "sites_by_where_its_carriers_lie": {"on or beside the defect": 5, "some trapped elsewhere in the film": 1}, "sites_where_it_is_the_lowest_of_the_charges_tried_somewhere_in_the_gap": 6, "sites_by_unpaired_electrons": {"4": 5, "6": 1}, "sites_by_element_with_most_spin": {"Fe": 6}, "the_guests_spin_and_bonds_are_of": "the 5 of these sites with no carrier elsewhere", "spin_on_the_added_Fe_where_the_state_has_unpaired_electrons": {"mean": 3.5, "standard_deviation": 0.05, "sites": 5}, "bonds_of_the_added_Fe": {"O": {"mean_number": 5.0, "mean_length_angstrom": 1.88}}, "formation_energy_in_r2scan_ev": {"mean": 0.6, "standard_deviation": 0.58, "sites": 6}}, {"charge": "0", "sites_by_where_its_carriers_lie": {"on or beside the defect": 6}, "sites_where_it_is_the_lowest_of_the_charges_tried_somewhere_in_the_gap": 6, "sites_by_unpaired_electrons": {"5": 6}, "sites_by_element_with_most_spin": {"Fe": 6}, "spin_on_the_added_Fe_where_the_state_has_unpaired_electrons": {"mean": 4.23, "standard_deviation": 0.03, "sites": 6}, "bonds_of_the_added_Fe": {"O": {"mean_number": 4.5, "mean_length_angstrom": 1.94}}, "formation_energy_in_r2scan_ev": {"mean": 1.26, "standard_deviation": 0.06, "sites": 6}}, {"charge": "−1", "sites_by_where_its_carriers_lie": {"on or beside the defect": 6}, "sites_where_it_is_the_lowest_of_the_charges_tried_somewhere_in_the_gap": 5, "sites_by_unpaired_electrons": {"4": 6}, "sites_by_element_with_most_spin": {"Fe": 6}, "spin_on_the_added_Fe_where_the_state_has_unpaired_electrons": {"mean": 3.66, "standard_deviation": 0.01, "sites": 6}, "bonds_of_the_added_Fe": {"O": {"mean_number": 4.3, "mean_length_angstrom": 2.03}}, "formation_energy_in_r2scan_ev": {"mean": 4.02, "standard_deviation": 0.25, "sites": 6}}, {"charge": "−2", "sites_by_where_its_carriers_lie": {"some spread over the cell": 5, "on or beside the defect": 1}, "sites_where_it_is_the_lowest_of_the_charges_tried_somewhere_in_the_gap": 0, "sites_by_unpaired_electrons": {"5": 1}, "sites_by_element_with_most_spin": {"Fe": 1}, "spin_on_the_added_Fe_where_the_state_has_unpaired_electrons": {"mean": 4.1, "sites": 1}, "bonds_of_the_added_Fe": {"O": {"mean_number": 4.0, "mean_length_angstrom": 1.99}, "Ga": {"mean_number": 1.0, "mean_length_angstrom": 2.61}}, "formation_energy_in_r2scan_ev": {"mean": 8.05, "standard_deviation": 0.13, "sites": 2}}], "film": {"cells": 6, "atoms_in_a_cell": {"Ga": 42, "O": 63}, "atoms_of_all_its_cells_by_number_of_bonds_in_r2scan": {"Ga": {"4": 111, "5": 120, "6": 21}, "O": {"2": 10, "3": 322, "4": 46}}, "density_in_r2scan_rvv10_g_per_cm3": 5.35, "static_dielectric_constant_in_r2scan": 11.3, "electronic_dielectric_constant_in_r2scan": 3.55, "gap_in_hse06_ev": 3.75, "gap_in_r2scan_ev": 2.55, "cells_found_to_trap_one_hole_stably_with_nothing_added_in_hse06": "6 of 6", "level_of_that_hole_above_valence_edge_in_hse06_ev": {"mean": 0.84, "standard_deviation": 0.19, "sites": 6}, "cells_found_to_trap_one_electron_stably_with_nothing_added_in_hse06": "0 of 6"}, "run_times": ["a batch of r²SCAN relaxations in our DFT code, 89 runs (105 atoms): 14 to 851 s each on 16 vCPUs (AMD EPYC).", "a batch of r²SCAN single points in our DFT code, 6 runs (105 atoms): 9 to 13 s each on 16 vCPUs (AMD EPYC).", "a batch of HSE06 relaxations in our DFT code, 38 runs (105 atoms): 57 to 1,703 s each on 16 vCPUs (AMD EPYC).", "a batch of HSE06 single points in our DFT code, 12 runs (105 atoms): 29 to 1,230 s each on 16 vCPUs (AMD EPYC)."]}